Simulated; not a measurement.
{"material": "amorphous SiO₂/largely crystalline HfO₂ with an oxide layer of 75% Al and 25% Pb", "family": "dipole layers between amorphous silica and largely crystalline hafnia", "design": {"dopant": "Pb", "codopant": "Al", "share": 75}, "added_cations_1e14_per_cm2": {"Al": 5.44, "Pb": 1.81}, "method": "Learned potentials made this structure. NEP89 quenched the two films, and PET-MAD relaxed them, and then, with every mass set to 25 u, melted the middle of the stack at 5000 K, held it at 3200 K for 4.5 ps, cooled it to 1400 K in 9 ps and then to 100 K, and relaxed it. r²SCAN at 500 eV (PAW, Γ point, dipole correction) then relaxed it for up to 12 steps, towards 0.12 eV/Å. Atoms tagged 0 stayed where the potentials put them, and those tagged 2 moved as one body. The undoped stacks' and crystalline oxides' values were calculated beforehand in the DFT code, with the same PAW files. A threshold shift is the vacuum step of a blank, which is the same stack with a layer of HfO₂, less this stack's.", "check_against_measurements": "This method missed its check: for six elements, differences between mean shifts were 0.32 V off, where 0.25 was allowed and predicting no change gives 0.44. That supports a large change's direction, and not its size. The other quantities are unchecked. Measured with Al alone, in other stacks: +40 mV for each 10¹⁴/cm² (Suarez-Segovia et al., IEEE Electron Device Letters), and +0.12 V for 0.56 nm of its oxide (Zheng et al., IEEE Transactions on Electron Devices, 2022). No measured shift was compared for Pb.", "limits": "There is no silicon channel, gate metal or fixed charge, and the layer was put at the interface by hand. The potentials have no explicit long-range electrostatics. PET-MAD's energies favour large dipoles more than r²SCAN's do, so it probably exaggerates differences between layers. The slab's free faces can set its gap. The melt's height is fixed by an assumed volume for each oxide, which the added thickness mostly repeats.", "note": "This is one small glass. Its step scatters from glass to glass by 0.6 to 1.2 V, depending on the layer, so only the mean of many is a prediction. A state's shares are as the DFT code divides it among the atoms, and another division would give other shares.", "zero_of_the_shifts": "The blank only adds HfO₂ to HfO₂, which should shift nothing, yet its vacuum step lies 0.26 ± 0.05 V from that of the stack with no layer, for an unknown cause. So the zero of these shifts is unsure by about that much, and those from the blank were mostly more negative than the measured ones. This layer's mean shift is negative from the blank and positive from the stack with no layer, so the calculation doesn't show which way it moves a threshold.", "threshold_shift_of_all_cells_V": {"mean": -0.208, "standard_error": 0.081, "cells": 128, "mean_from_the_stack_with_no_layer": 0.057}, "r2SCAN": {"vacuum_step_hafnia_less_silica_eV": -2.426, "slab_gap_eV": 3.109, "highest_filled_state_shares": {"O": 0.94, "Si": 0.04, "Hf": 0.0, "Al": 0.01, "Pb": 0.0}, "lowest_empty_state_shares": {"O": 0.39, "Si": 0.0, "Hf": 0.6, "Al": 0.0, "Pb": 0.0}, "threshold_shift_V": 1.4, "largest_force_left_eV_per_angstrom": 0.167, "dopants": {"Al": {"effective_coordination_number": 4.02, "oxygen_bond_angstrom": 1.781, "share_of_its_oxygens_on_Si": 0.4, "share_of_its_oxygens_on_Hf": 0.45}, "Pb": {"effective_coordination_number": 3.4, "oxygen_bond_angstrom": 2.374, "share_of_its_oxygens_on_Si": 0.5, "share_of_its_oxygens_on_Hf": 0.38}}, "Si_O_Si_bridges": 43, "oxygens_on_one_Si": 10, "O_O_bonds": 0}, "structure_from_the_learned_potentials": {"cell_angstrom": [10.5, 10.5, 29.0], "elements": "O Si O Si O O O O O O Si O Si O O O O Si O Si O O O Si O O Si O O O O Si Si Si O O Si O Si O O O O O O O Si Si Si O Si O Si Si O Si O O O O Si O Si Si O O O O O O Si O O Hf O O O O O O O Hf O O Hf O O Hf Hf Hf Hf O O O O O Hf O O O O O Hf O Hf Hf Hf O Hf O Hf Hf O O O Hf O Hf Hf O O O O Hf O O O O O O Hf O O Hf O O Hf O O Hf Hf O O O Al Al O O Al O Pb O O O O O Al O O Al Al Pb O", "tags": "1000110001011011010110111001100111110001110011100010011110000100000001001121121222111222111222112121122121211221121121122122122221122211211222111111111111111111111", "positions_angstrom": [[1.215, 3.36, 10.129], [8.499, 0.38, 6.573], [6.005, 5.307, 8.165], [9.253, 5.872, 7.108], [6.191, 1.228, 12.071], [6.622, 3.549, 10.32], [2.183, 1.842, 8.353], [8.112, 10.235, 8.016], [0.698, 2.908, 6.433], [6.708, 9.177, 9.845], [9.8, 2.844, 7.28], [10.061, 5.334, 10.479], [0.988, 1.959, 9.422], [5.594, 0.103, 7.546], [2.235, 5.32, 11.277], [6.03, 0.054, 14.425], [1.512, 9.627, 8.022], [7.899, 8.972, 10.968], [10.091, 1.973, 8.617], [9.638, 6.81, 9.956], [4.316, 4.36, 9.825], [7.318, 10.379, 5.561], [6.667, 1.199, 9.594], [3.885, 5.156, 11.173], [7.277, 9.257, 12.458], [7.854, 5.862, 6.275], [1.434, 7.113, 6.258], [9.133, 10.015, 10.858], [2.753, 8.575, 9.997], [1.994, 0.681, 5.993], [9.397, 4.352, 7.646], [1.662, 8.323, 11.216], [10.457, 0.146, 11.599], [0.816, 4.516, 11.149], [0.887, 9.423, 12.094], [0.943, 0.78, 10.476], [5.011, 2.874, 6.358], [5.503, 6.865, 6.057], [4.252, 7.87, 6.065], [2.614, 7.747, 12.41], [1.273, 6.952, 16.282], [0.274, 3.86, 12.546], [9.069, 6.907, 8.371], [4.816, 9.271, 5.349], [0.486, 7.629, 10.331], [4.561, 6.678, 11.157], [7.036, 2.06, 10.885], [2.5, 8.381, 8.414], [2.096, 2.129, 6.749], [8.59, 2.023, 6.55], [4.239, 7.753, 12.356], [5.71, 4.23, 5.776], [5.738, 3.947, 9.041], [8.019, 4.396, 14.903], [8.555, 2.264, 11.243], [6.036, 10.275, 12.808], [9.206, 5.519, 15.019], [1.685, 7.072, 7.878], [0.053, 6.23, 6.14], [9.991, 10.393, 6.266], [1.025, 9.971, 6.492], [4.373, 4.465, 12.566], [6.66, 10.376, 8.728], [6.28, 5.552, 6.564], [3.852, 8.416, 7.532], [5.303, 1.534, 5.476], [3.381, 3.003, 6.324], [5.571, 2.79, 7.902], [1.128, 8.597, 5.663], [6.597, 5.241, 14.626], [5.718, 0.02, 5.923], [2.946, 6.941, 5.573], [1.168, 0.136, 20.016], [4.5, 9.015, 17.927], [6.417, 9.218, 21.831], [8.071, 10.455, 20.016], [4.987, 2.84, 15.854], [6.414, 3.972, 21.832], [10.024, 3.38, 18.417], [8.167, 3.646, 23.643], [8.166, 8.897, 23.644], [4.664, 5.086, 22.126], [1.178, 5.638, 19.737], [4.699, 5.385, 20.015], [10.136, 1.647, 19.526], [9.915, 9.22, 21.827], [1.173, 1.203, 23.591], [8.165, 10.335, 22.117], [9.744, 6.589, 19.469], [1.514, 3.872, 18.286], [4.778, 4.126, 17.356], [9.918, 1.245, 21.636], [4.667, 1.203, 23.59], [2.913, 3.973, 21.833], [7.85, 3.586, 16.313], [1.195, 9.823, 16.37], [4.667, 10.334, 22.118], [4.614, 0.335, 19.755], [1.164, 3.644, 23.651], [8.227, 3.332, 13.744], [3.111, 5.51, 17.863], [6.416, 6.496, 21.641], [2.915, 7.75, 23.222], [8.119, 5.301, 19.941], [2.915, 2.497, 23.218], [6.533, 1.325, 19.488], [9.916, 2.499, 23.219], [9.622, 0.431, 17.912], [2.713, 1.351, 19.514], [1.161, 8.897, 23.645], [1.166, 5.084, 22.125], [8.33, 9.38, 18.399], [1.419, 1.704, 17.899], [2.918, 1.25, 21.63], [8.183, 2.479, 19.701], [3.12, 6.611, 19.599], [4.661, 3.644, 23.646], [6.391, 6.708, 19.466], [5.832, 1.128, 16.108], [9.919, 3.969, 21.832], [8.159, 1.207, 23.588], [0.045, 1.877, 15.438], [1.172, 6.456, 23.594], [1.164, 10.336, 22.117], [4.723, 7.9, 19.674], [2.92, 6.5, 21.638], [2.914, 9.224, 21.836], [9.915, 6.495, 21.641], [8.168, 6.455, 23.596], [6.345, 5.449, 17.863], [8.067, 3.988, 18.246], [6.414, 1.246, 21.632], [4.667, 8.893, 23.644], [6.417, 7.747, 23.222], [3.447, 3.059, 18.487], [4.342, 0.21, 16.922], [9.916, 7.752, 23.22], [6.969, 0.397, 17.677], [4.844, 7.016, 13.698], [6.414, 2.498, 23.216], [8.168, 5.085, 22.123], [4.666, 6.453, 23.6], [6.504, 8.345, 17.902], [9.452, 5.707, 17.7], [4.924, 5.214, 14.012], [0.417, 0.804, 16.702], [10.152, 8.239, 18.288], [8.429, 7.45, 10.834], [3.008, 6.42, 16.296], [6.123, 2.879, 18.311], [1.63, 2.779, 14.45], [4.761, 9.311, 12.377], [1.162, 4.356, 16.346], [1.333, 2.784, 20.114], [2.552, 8.25, 18.414], [3.962, 5.174, 15.505], [10.462, 5.642, 16.203], [8.139, 7.811, 19.746], [4.244, 7.724, 16.425], [9.408, 2.673, 12.683], [1.132, 8.444, 17.309], [6.406, 7.555, 15.302], [10.25, 1.139, 12.83]]}, "structure_after_r2SCAN": {"cell_angstrom": [10.5, 10.5, 29.0], "elements": "O Si O Si O O O O O O Si O Si O O O O Si O Si O O O Si O O Si O O O O Si Si Si O O Si O Si O O O O O O O Si Si Si O Si O Si Si O Si O O O O Si O Si Si O O O O O O Si O O Hf O O O O O O O Hf O O Hf O O Hf Hf Hf Hf O O O O O Hf O O O O O Hf O Hf Hf Hf O Hf O Hf Hf O O O Hf O Hf Hf O O O O Hf O O O O O O Hf O O Hf O O Hf O O Hf Hf O O O Al Al O O Al O Pb O O O O O Al O O Al Al Pb O", "tags": "1000110001011011010110111001100111110001110011100010011110000100000001001121121222111222111222112121122121211221121121122122122221122211211222111111111111111111111", "positions_angstrom": [[1.217, 3.319, 10.127], [8.499, 0.38, 6.573], [6.005, 5.307, 8.165], [9.253, 5.872, 7.108], [6.185, 1.32, 11.973], [6.679, 3.581, 10.286], [2.183, 1.842, 8.353], [8.112, 10.235, 8.016], [0.698, 2.908, 6.433], [6.638, 9.148, 9.808], [9.8, 2.844, 7.28], [9.966, 5.28, 10.445], [0.978, 1.916, 9.426], [5.594, 0.103, 7.546], [2.142, 5.37, 11.136], [5.801, 0.145, 14.214], [1.512, 9.627, 8.022], [7.824, 8.931, 10.924], [10.091, 1.973, 8.617], [9.571, 6.773, 9.952], [4.288, 4.327, 9.772], [7.318, 10.379, 5.561], [6.81, 1.205, 9.584], [3.789, 5.217, 11.023], [7.146, 9.262, 12.401], [7.854, 5.862, 6.275], [1.434, 7.113, 6.258], [9.056, 9.954, 10.788], [2.688, 8.584, 10.006], [1.994, 0.681, 5.993], [9.397, 4.352, 7.646], [1.577, 8.286, 11.191], [10.348, 0.08, 11.585], [0.752, 4.5, 11.071], [0.771, 9.341, 12.073], [0.869, 0.761, 10.512], [5.011, 2.874, 6.358], [5.503, 6.865, 6.057], [4.252, 7.87, 6.065], [2.583, 7.744, 12.372], [1.097, 7.535, 15.791], [0.312, 3.866, 12.52], [9.069, 6.907, 8.371], [4.816, 9.271, 5.349], [0.43, 7.564, 10.313], [4.446, 6.741, 10.917], [7.17, 2.117, 10.856], [2.5, 8.381, 8.414], [2.096, 2.129, 6.749], [8.59, 2.023, 6.55], [4.185, 7.87, 12.083], [5.71, 4.23, 5.776], [5.738, 3.947, 9.041], [7.964, 4.699, 14.574], [8.65, 2.301, 11.352], [5.91, 10.354, 12.599], [9.108, 5.877, 14.546], [1.685, 7.072, 7.878], [0.053, 6.23, 6.14], [9.991, 10.393, 6.266], [1.025, 9.971, 6.492], [4.261, 4.59, 12.447], [6.66, 10.376, 8.728], [6.28, 5.552, 6.564], [3.852, 8.416, 7.532], [5.303, 1.534, 5.476], [3.381, 3.003, 6.324], [5.571, 2.79, 7.902], [1.128, 8.597, 5.663], [6.552, 5.526, 14.333], [5.718, 0.02, 5.923], [2.946, 6.941, 5.573], [1.016, 0.749, 19.521], [4.316, 9.522, 17.31], [6.275, 9.897, 21.35], [7.934, 11.096, 19.519], [5.007, 3.404, 15.524], [6.272, 4.65, 21.351], [9.9, 4.058, 18.05], [8.025, 4.324, 23.162], [8.025, 9.576, 23.163], [4.523, 5.765, 21.645], [1.024, 6.294, 19.304], [4.552, 6.057, 19.527], [9.989, 2.261, 19.029], [9.774, 9.898, 21.346], [1.031, 1.882, 23.11], [8.023, 11.013, 21.637], [9.608, 7.279, 18.976], [1.371, 4.51, 17.877], [4.658, 4.746, 17.003], [9.777, 1.924, 21.156], [4.525, 1.882, 23.109], [2.771, 4.652, 21.352], [7.837, 4.056, 16.059], [0.985, 10.472, 15.838], [4.525, 11.012, 21.638], [4.481, 1.034, 19.367], [1.022, 4.322, 23.17], [8.08, 3.49, 13.566], [2.938, 6.126, 17.442], [6.274, 7.175, 21.16], [2.773, 8.428, 22.741], [7.988, 6.012, 19.496], [2.773, 3.175, 22.737], [6.368, 1.977, 19.046], [9.774, 3.178, 22.738], [9.426, 1.104, 17.371], [2.572, 1.943, 19.006], [1.019, 9.575, 23.164], [1.024, 5.763, 21.644], [8.158, 10.039, 17.885], [1.219, 2.352, 17.361], [2.776, 1.928, 21.149], [8.07, 3.087, 19.284], [2.958, 7.278, 19.121], [4.52, 4.322, 23.165], [6.25, 7.399, 18.973], [5.617, 1.575, 15.626], [9.777, 4.647, 21.351], [8.017, 1.885, 23.107], [-0.138, 2.533, 14.81], [1.03, 7.135, 23.113], [1.023, 11.014, 21.636], [4.556, 8.56, 19.127], [2.778, 7.178, 21.157], [2.772, 9.903, 21.355], [9.773, 7.174, 21.16], [8.026, 7.134, 23.115], [6.223, 6.136, 17.38], [7.93, 4.623, 17.909], [6.272, 1.925, 21.151], [4.525, 9.572, 23.163], [6.275, 8.426, 22.742], [3.282, 3.645, 18.011], [4.088, 0.833, 16.541], [9.774, 8.43, 22.739], [6.757, 1.087, 17.202], [4.95, 7.223, 13.372], [6.272, 3.177, 22.735], [8.026, 5.764, 21.642], [4.524, 7.132, 23.119], [6.361, 8.996, 17.384], [9.323, 6.354, 17.233], [4.889, 5.451, 13.782], [0.205, 1.46, 16.143], [9.984, 8.902, 17.762], [8.355, 7.403, 10.842], [2.818, 6.934, 15.816], [5.966, 3.665, 18.127], [1.778, 3.408, 14.234], [4.645, 9.453, 12.039], [1.056, 4.962, 15.911], [1.217, 3.368, 19.632], [2.357, 8.874, 17.895], [3.801, 5.62, 15.169], [10.314, 6.202, 15.74], [7.996, 8.49, 19.244], [4.04, 8.231, 15.892], [9.478, 2.584, 12.967], [0.958, 9.075, 16.756], [6.563, 7.842, 14.845], [10.051, 0.917, 12.892]]}, "run_times": ["melt and quench of 2 cells with the learned potential PET-MAD, 64 runs (163 atoms): 2,264 to 5,360 s each on 4 vCPUs (AMD EPYC, Intel Xeon).", "r²SCAN relaxation, 128 runs (163 atoms): 98 to 851 s each on 16 vCPUs (AMD EPYC, Intel Xeon).", "HSE06 single point, 4 runs (163 atoms): 408 to 839 s each on 16 vCPUs (AMD EPYC, Intel Xeon)."]}